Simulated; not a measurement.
{"molecule": "AlH3(PMe3)", "what": "The cross section and rate for the ionisation of trihydrido(trimethylphosphine)aluminium by electrons, with its polarisability, in the gas", "formula": "C3H12AlP", "ligands": {"PMe3": "trimethylphosphine"}, "about": "Each species is calculated as one molecule in vacuum, in its lowest form found. Molecules are chosen to fill series, and some have never been made.", "series": ["The ions of MH3(PMe3), in the gas", "The ions of Al(PMe3)X3, in the gas", "The ions of AlH3L (L neutral), in the gas"], "method": {"structure": "The lowest form found of the neutral, a singlet, from starts that the learned potential OrbMol-v2 proposed. It was relaxed in ωB97X-D3(BJ), in PySCF.", "cross_section": "The binary-encounter-Bethe (BEB) model of Kim and Rudd (Phys. Rev. A 50, 3954), a formula with no fitted constant, on the binding and kinetic energies of Hartree–Fock orbitals from PySCF 2.15.1. Those are in def2-TZVP. The level with the largest share (93%) of the orbital that ωB97X-D3(BJ)'s ion lacks is moved to ωB97M-V's vertical ionisation energy, as is any that lies above that, and the others keep Hartree–Fock's energies, which are often too deep. The rates depend strongly on those levels, so they're rougher than the peak. It's the total over all the ions that a collision gives, but leaves out excitation followed by autoionisation. Orbitals of like energies are listed together. Atoms beyond Ne have that basis uncontracted, and SBKJC core potentials, after Huo and Kim (Chem. Phys. Lett. 319, 576). Ionisation from those cores is left out.", "on_G₀W₀'s_levels": "The same sum, on ωB97X-D3(BJ)'s orbitals in that basis, with their binding energies from PySCF's G₀W₀ (density-fitted, by analytic continuation), and with no level moved. Each estimates a band of the photoelectron spectrum, without spin–orbit coupling, though beyond about 20 eV a real band often breaks up into satellites. Levels that DFT puts deeper than 40 eV only keep DFT's energies, and are marked so. A level's make-up is Löwdin's, in the free atoms' orbitals.", "dipole_and_polarisability": "ωB97M-V without its VV10 term, in PySCF, with all electrons in x2c-TZVPPall and diffuse functions. The polarisability is the electronic part alone, from the dipole in small static fields."}, "checks_against_measurements": ["On 13 measured peak cross sections of main-group molecules (etchants, CO2 and halides of Si, Ga, Ge and Sn), BEB on Hartree–Fock's levels is off by a mean of 1.54 Å² (20.6%), and it misses the limits that were set beforehand (20% in values, 50% in their differences, and 85% of those with the right sign). Its mean signed error is -9.8%, and its largest is 3.71 Å². Its differences between related molecules are 38% off, and 10 of the 11 that are clearly not zero have the right sign. On those 13, BEB on G₀W₀'s levels is off by 22.7%, and misses the limits too. On 7 more (alcohols, oxides of nitrogen and C2H2), which are too few to judge, the two are off by 12.5% and 20.6%, or 16.1% and 19.5% with a rough value for SiMe4.", "The rates, and the cross sections away from the peak, aren't checked.", "On 240 measured photoelectron bands up to 20 eV, of 50 small closed-shell molecules with no metal (matched in order), G₀W₀ is off by a mean of 0.24 eV (1.6%) and at most 1.0 eV, which passes the limit of 3% that was set beforehand. On 58 measured first bands of closed shells, many with heavy atoms, G₀W₀ is off by a mean of 0.15 eV (1.3%) and at most 0.5 eV, which passes the limit of 3% that was set beforehand. Radicals' aren't checked.", "On 16 measured polarisabilities (of hydrides, halides, three metallocenes and OsO4), ωB97M-V is off by a mean of 0.31 Å³ (3.6%), which passes the limit of 6% that was set beforehand, as do its trends. It had no case like this one, so this counts as unchecked."], "vertical_ionisation_energy_eV": {"ωB97M-V": 9.66, "PBE0-D3(BJ)": 9.31, "r²SCAN-D4": 9.13, "B2GP-PLYP-D3(BJ)": 9.64, "CCSD(T)": 9.79}, "Hartree–Fock_orbitals_[binding_eV,kinetic_eV,electrons]": [[10.4, 12.6, 4], [10.4, 18.8, 2, "moved to the ionisation energy"], [13.6, 29.0, 4], [14.6, 11.8, 2], [15.4, 27.6, 2], [16.0, 26.3, 4], [16.7, 24.1, 4], [17.3, 21.4, 2], [20.7, 21.5, 2], [26.4, 33.6, 4], [29.0, 24.5, 2], [306.2, 435.9, 6]], "BEB_cross_section_Å²": {"10 eV": 0.0642, "12 eV": 1.05, "15 eV": 2.82, "20 eV": 6.62, "30 eV": 11.9, "50 eV": 15.8, "70 eV": 16.2, "100 eV": 15.3, "200 eV": 11.7, "500 eV": 6.61, "1000 eV": 3.95}, "its_peak": {"eV": 66, "Å²": 16.2}, "BEB_rate_coefficient_for_Maxwellian_electrons_m³_per_s": {"kT = 2 eV": {"value": 5e-16, "with_the_methods'_highest_and_lowest_ionisation_energies": [4.8e-16, 5.8e-16]}, "kT = 3 eV": {"value": 3.9e-15, "with_the_methods'_highest_and_lowest_ionisation_energies": [3.8e-15, 4.3e-15]}, "kT = 5 eV": {"value": 2.4e-14, "with_the_methods'_highest_and_lowest_ionisation_energies": [2.4e-14, 2.6e-14]}, "kT = 10 eV": {"value": 1.2e-13, "with_the_methods'_highest_and_lowest_ionisation_energies": [1.2e-13, 1.2e-13]}}, "on_G₀W₀'s_levels": {"G₀W₀_levels_[binding_eV,kinetic_eV,electrons,make-up]": [[10.0, 12.6, 4, "65% H 1s, 31% Al 3p"], [10.0, 19.3, 2, "40% P 3p, 26% H 1s"], [12.8, 29.6, 4, "61% C 2p"], [13.6, 12.2, 2, "44% H 1s, 37% Al 3s"], [14.6, 28.3, 2, "59% C 2p, 39% H 1s"], [15.0, 26.8, 4, "60% C 2p, 36% H 1s"], [15.7, 24.3, 4, "58% C 2p, 29% H 1s"], [16.2, 21.3, 2, "52% C 2p, 28% H 1s"], [18.8, 22.5, 2, "36% C 2p, 26% P 3s"], [23.4, 34.5, 4, "52% C 2s, 35% H 1s"], [25.2, 24.1, 2, "40% C 2s, 24% P 3s"], [280.3, 435.5, 6, "99% C 1s", "DFT's"]], "BEB_cross_section_Å²": {"10 eV": 0.00116, "12 eV": 1.19, "15 eV": 3.28, "20 eV": 7.68, "30 eV": 13.5, "50 eV": 17.4, "70 eV": 17.7, "100 eV": 16.6, "200 eV": 12.6, "500 eV": 7.09, "1000 eV": 4.23}, "its_peak": {"eV": 64, "Å²": 17.8}, "BEB_rate_coefficient_for_Maxwellian_electrons_m³_per_s": {"kT = 2 eV": 5.8e-16, "kT = 3 eV": 4.5e-15, "kT = 5 eV": 2.8e-14, "kT = 10 eV": 1.4e-13}, "agreement": "Its first level, at 9.99 eV, is 3% above ωB97M-V's vertical ionisation energy. Its peak is 9% above that on Hartree–Fock's levels, and its rate at kT = 3 eV is 16% above theirs."}, "in_ωB97M-V": {"dipole_moment_D": 5.95, "mean_polarisability_Å³": 14.9}, "atoms_in_ωB97X-D3(BJ)_Å": "Al 0.000 0.000 0.000; H -0.039 -1.600 -0.140; H -1.404 0.779 -0.059; H 1.288 0.759 -0.589; C -0.781 -0.569 3.447; P 0.473 0.190 2.376; C 2.034 -0.586 2.882; C 0.603 1.901 2.969; H -0.866 -1.636 3.198; H -1.754 -0.094 3.252; H -0.525 -0.459 4.511; H 2.003 -1.655 2.622; H 2.861 -0.123 2.325; H 2.210 -0.476 3.962; H 1.403 2.413 2.414; H 0.820 1.941 4.047; H -0.343 2.424 2.765", "run_times": ["ωB97X-D3(BJ) relaxations of a neutral species, with its vibrations, and its single points in four functionals and with spin–orbit coupling, and its ions at that structure, its Hartree–Fock orbitals and its dipole in small fields, in PySCF (17 atoms): 417 s on 8 vCPUs (AMD EPYC).", "ωB97X-D3(BJ) single points of a neutral and its cation, with the neutral's Hartree–Fock orbitals and G0W0 levels, in PySCF (17 atoms): 164 s on 4 vCPUs (Intel Xeon)."]}